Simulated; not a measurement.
{"formula": "Cd2SiO4", "space_group": "Fddd", "property": "the elastic constants, and the bulk, shear and Young's moduli", "method": {"name": "small strains, starting from the crystal as relaxed in revPBE", "program": "our DFT code", "run_in": "revPBE", "as_run": ["Our DFT code strained the relaxed crystal, in revPBE."], "by_quantity": ["bulk modulus: revPBE, Hill's mean"], "in_general": "The cell is strained slightly along each independent direction, its atoms are relaxed, and the elastic constants are read from the stresses, in the ground state's own method and magnetic order. The moduli are Hill's means for a dense polycrystal at 0 K. They say how a perfect crystal gives at first, and nothing of when it yields or breaks. Our DFT code, VASP or ABINIT gives the forces and stresses, and our own scripts fit the constants to them. Outside our DFT code they also relax the atoms, and they correct VASP's stress for its cutoff."}, "notes": ["Our DFT code strained the relaxed crystal, in revPBE."], "values": {"bulk_modulus_in_GPa": 97, "shear_modulus_in_GPa": 36, "Young's_modulus_in_GPa": 96}, "structure": {"origin_choice": 2, "cell": {"a": 6.182, "b": 10.144, "c": 11.979}, "sites": [["Cd", "16f", 0.125, 0.437, 0.125], ["Si", "8a", 0.125, 0.125, 0.125], ["O", "32h", 0.0285, 0.2728, 0.4493]], "relaxed_in": "revPBE", "starting_structure": "a calculated one from the Materials Project"}, "notes_on_the_results": {"notes": ["Elastic constants in GPa (atoms relaxed under strains of about 1%, x along a and y in the plane of a and b): C₁₁ = 136, C₁₂ = 43.5, C₁₃ = 112, C₂₂ = 129, C₂₃ = 70.6, C₃₃ = 231, C₄₄ = 22.5, C₅₅ = 46.8, C₆₆ = 31.1.", "A polycrystal, by Hill's mean: bulk modulus 96.6 GPa, shear modulus 35.8 GPa, Young's modulus 95.6 GPa, Poisson's ratio 0.34."]}, "run_times": {"this_calculation": ["Our DFT code, revPBE relaxation in a fixed cell for the elastic constants, 6 runs (14 atoms, 5×5×5 k-mesh): from 8 s to 12 s (both of those: 5 steps) on 16 vCPUs, summing to 58 s."]}}